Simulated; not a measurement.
{"step": "Ir(cod)(Cp)* → Ir(cyclo[CCHCHCHCH])(cod)* + H*", "covered_by": "CO*, 14 in the cell, or 7.7 a nm²", "abbreviations": {"cod": "1,5-cyclooctadiene, C8H12", "Cp": "cyclopentadienyl, C5H5"}, "face": "Ir(211)", "about": "Part of a network of reactions for the thermal atomic layer deposition of Ir on itself. The slab was cut from the crystal at rev-vdW-DF2's lattice (a = 3.859 Å), and is 8.5 Å thick, with its lowest 50% of atoms held. It has (111) terraces three atoms wide, between (100) steps. In rev-vdW-DF2's tests of this slab with Cl, CO and an adatom, a finer k-mesh than the energies' moved an energy of adsorption by up to 0.008 eV (0.4%), a wider cell (where the site was the same) by 0.009 eV (0.5%), and more held layers by 0.02 eV (1.2%), where the percentages are of those energies' mean size.", "method": "Plane-wave PAW DFT in our DFT code. rev-vdW-DF2 made the structures and vibrations, from starts that learned potentials proposed, and r²SCAN+rVV10, optB88-vdW and RPBE are single points on those structures. optB88-vdW is close kin to rev-vdW-DF2, so their agreement shows little. RPBE has no dispersion, so it binds large fragments too weakly, to the slab and to each other. A star marks what is adsorbed. Energies are electronic, with no zero-point energy unless they say so. PET-MAD ran with D3 dispersion. The slab is Ir120, with its lowest 60 atoms held, in a cell of 1.82 nm² by 30 Å, with a dipole correction. Its k-mesh is 2×2 shifted for structures and 2×2 shifted for energies, which are extrapolated from a Gaussian smearing of 0.2 eV. Each energy had a search for lower electronic states. rev-vdW-DF2's also tested for a magnet, and the other methods have spin only where it found one. In a bond or a structure the slab's atoms are marked (s) and the layer's (l), and z is from the slab's highest atom under the layer alone. Atoms count as bonded within 1.22 times the sum of their covalent radii plus 0.1 Å, and hollows of different stacking aren't told apart. Wavenumbers are with the slab held still, so by the reduced mass the stretch of a bond to one of its atoms is too low, by up to about half where that atom is much the lighter. The layer is held still too, so the stretch of a heavy atom's bond to one of its light atoms can be several times too low. The layer's copies are spectators, and whatever the equation names is added to them. Every structure has that same count, which stay whole on the slab but are arranged anew, and its energy is taken against the layer alone, as its own search arranged it, which needn't be the lowest way. What is added can squeeze the spectators into the rest of a small cell, which can cost more than on a wide face at this coverage. Only a metal atom that is added, bare or in a complex, may bond to spectators, and not if one of its ligands is their like. Any other bond to one counts as another species, and so as another step. Whether such a layer would form, or last at a process's temperature, isn't tested here. Each reactant and product is at its lowest found, in a cell of its own with the whole layer. But Ir(cod)(Cp)* was sought by landing the free molecule, so a lower form may lie behind a barrier. A path may pass through such a form, and the values still count from the given one.", "the_layer_alone_in_rev-vdW-DF2": {"copies_by_their_bonds": {"C to 1 Ir": 14}}, "search": "The learned potential PET-MAD began 18 scans and 40 guesses with the bonds half made, tried tops in 64 further arrangements of the spectators, and refined the lowest. A further search put DFT's top on the clean face among the spectators. DFT tried only the lowest few paths, and a lower one may exist. Moves between sites, of the spectators too, are taken to be faster than the step.", "known_errors": ["Against 15 barriers of small molecules on Ru, Rh, Ir and NiAl, derived from measurements (three are those of functionals that match molecular beams, one of them RPBE), the mean absolute error was 0.41 eV (46% of the mean size) in rev-vdW-DF2, 0.50 (55%) in r²SCAN+rVV10, 0.35 (39%) in optB88-vdW and 0.16 (18%) in RPBE. On average rev-vdW-DF2 put the 7 from the gas 0.56 eV (77%) too low, the 5 splittings on the surface 0.29 eV (31%) too low and the 3 recombinations 0.28 eV (22%) too high. In rev-vdW-DF2, 29 differences between them of over 0.2 eV (0.87 on average) were 58% off, and 86% had the right sign. So rev-vdW-DF2 missed our pass mark (0.2 eV and 25%, with differences under 50% off and 85% right in sign). RPBE met it. Trends between faces are barely tested. No measured case had a halogen, a precursor or a large ligand, or was on Mo or a silicide.", "In all 26 whole reactions that were checked against tabulated enthalpies (of metal halides, carbonyls and RuO₄), all four methods put the way from the gaseous precursor to the film too far uphill, by a mean 1.6 to 1.9 eV a molecule (47% to 57% of the mean size). Their spread doesn't show this error, and how it's shared among the steps is unknown.", "That check is of clean faces. Among spectators only two values were checked, water's binding among O on Ru and CO's barrier to burning among O on Rh (with 0.44 of a layer, against the measured 0.5), and the mean absolute error was 0.18 eV (20% of the mean size) in rev-vdW-DF2, 0.33 (37%) in r²SCAN+rVV10, 0.18 (21%) in optB88-vdW and 0.27 (30%) in RPBE. These are too few for a pass.", "A lower arrangement may exist. A fragment that is no step's reactant has seldom had such a start.", "Of 161 random states and tops on covered faces, a search twice as long from another seed found one lower by over 0.1 eV for 29 (18%), by 1.12 eV at most, and only a higher one for 25. It found one for 1 of the 2 that had none.", "In 14 random cases with no spin in the narrower cells, VASP's r²SCAN+rVV10 gave the saddles' heights over their two ends within 0.008 eV of this program's on average (1.0% of their mean size), and 0.04 eV at worst."], "outcome": "The top is a saddle that was converged on DFT's forces, with a negative curvature along its mode. DFT relaxations from its two sides gave the structures before and after it. Those could stop at 0.05 eV/Å, so either may be a shelf and no true minimum.", "top_above_the_reactants_eV": {"covered": {"rev-vdW-DF2": 0.89, "r²SCAN+rVV10": 0.91, "optB88-vdW": 0.8, "RPBE": 1.13, "range": "0.33 eV, 35% of their mean size (0.11 eV without RPBE)"}, "clean": {"rev-vdW-DF2": 0.65, "r²SCAN+rVV10": 0.66, "optB88-vdW": 0.72, "RPBE": 0.61}}, "top_above_the_free_molecule_eV": {"covered": {"rev-vdW-DF2": -0.78, "r²SCAN+rVV10": -1.17, "optB88-vdW": -1.01, "RPBE": 1.86, "range": "3.03 eV, 251% of their mean size (0.39 eV without RPBE)", "signs": "differ, but only by RPBE's"}, "clean": {"rev-vdW-DF2": -3.59, "r²SCAN+rVV10": -4.28, "optB88-vdW": -3.33, "RPBE": -0.24}}, "rise_of_the_top_from_the_clean_face_eV": {"rev-vdW-DF2": 2.8, "r²SCAN+rVV10": 3.12, "optB88-vdW": 2.31, "RPBE": 2.1, "range": "1.02 eV, 39% of their mean size (0.81 eV without RPBE)", "signs": "agree"}, "rates": {"about": "By transition-state theory, at kT/h over the highest in free energy of the top and the two sides, with no tunnelling, diffusion or count of equivalent paths. Where two fragments meet, a constant is per site, and is to be multiplied by both coverages. The adsorbate's atoms vibrate harmonically on a rigid slab, with imaginary modes and those under 50 cm⁻¹ raised to that, which understates the entropy of what is loosely bound. They leave out the layer's own vibrations and the entropy of its arrangements. The products apart have no energy here, so no rise to them is counted.", "°C": [200, 300, 400], "forward": {"rev-vdW-DF2_zero_point_change_to_the_top_eV": -0.06, "rev-vdW-DF2_prefactor_over_the_top_at_300_°C_per_s": "2.8e+12", "log10_rate_constant_per_s": {"rev-vdW-DF2": [3.6, 5.1, 6.2], "r²SCAN+rVV10": [3.4, 5.0, 6.1], "optB88-vdW": [4.5, 5.9, 6.9], "RPBE": [1.1, 3.1, 4.5], "range": [3.4, 2.8, 2.4], "range_without_RPBE": [1.1, 0.9, 0.8]}}, "from_the_gas": {"about": "Of an ideal gas that is trapped at every collision, and then either leaves or takes this step, on 15 sites a nm². It assumes a free way to where the path begins, which may be a ready hole in the layer, so the real chance may be orders of magnitude lower.", "collisions_per_site_and_s_at_10_Pa": [4200.0, 3800.0, 3500.0], "log10_chance_per_collision_if_the_way_in_is_free": {"rev-vdW-DF2": [0.0, 0.0, -0.3], "r²SCAN+rVV10": [0.0, 0.0, 0.0], "optB88-vdW": [0.0, 0.0, 0.0], "RPBE": [-25.8, -22.3, -19.8], "range": [25.8, 22.3, 19.8], "range_without_RPBE": [0.0, 0.0, 0.3]}}}, "in_rev-vdW-DF2": {"apart": {"Ir(cod)(Cp)*": "C to 1 Ir (×4)"}, "along_the_path": {"before": {"eV_against_the_top_on_the_structures_mesh": -0.17, "parting_C24–H25_Å": 1.16, "bonded": "C to 1 Ir"}, "top": {"eV_against_the_top_on_the_structures_mesh": 0.0, "parting_C24–H25_Å": 1.23, "bonded": "C to 1 Ir; H to 1 Ir"}, "after": {"eV_against_the_top_on_the_structures_mesh": -0.77, "parting_C24–H25_Å": 2.49, "bonded": "C to 2 Ir; H to 1 Ir"}}, "at_the_top": {"bonds_to_the_slab_Å": {"C24–Ir(s)": [2.19], "H25–Ir(s)": [1.86]}, "own_bonds_Å": {"Ir1–C2": 2.15, "Ir1–C4": 2.15, "C2–C4": 1.43, "C4–C6": 1.52, "C6–C9": 1.54, "Ir1–C12": 2.13, "C9–C12": 1.51, "Ir1–C14": 2.12, "C12–C14": 1.44, "C14–C16": 1.53, "C2–C19": 1.51, "C16–C19": 1.54, "Ir1–C22": 2.29, "Ir1–C24": 2.37, "C22–C24": 1.46, "C24–H25": 1.23, "Ir1–C26": 2.23, "C24–C26": 1.49, "Ir1–C28": 2.24, "C26–C28": 1.43, "Ir1–C30": 2.26, "C22–C30": 1.42, "C28–C30": 1.44}, "bader_charge_e": 0.44, "bader_charges_e": {"Ir1": 0.53, "C2": -0.08, "C4": -0.1, "C6": 0.05, "C9": 0.06, "C12": -0.08, "C14": -0.08, "C16": 0.05, "C19": 0.06, "C22": -0.08, "C24": -0.24, "C26": -0.14, "C28": -0.05, "C30": -0.07}, "work_function_eV": {"the_layer_alone": 6.36, "with_it": 5.21}, "wavenumbers_cm-1": "13 32 45 61 61 78 110 138 169 198 201 242 257 273 305 313 328 392 397 462 482 516 523 553 587 679 694 747 776 783 802 804 809 821 826 840 863 871 885 891 897 931 957 974 988 992 997 1009 1027 1050 1058 1074 1076 1144 1146 1156 1168 1195 1217 1224 1252 1280 1284 1310 1317 1326 1342 1344 1373 1389 1399 1419 1434 1438 1444 1464 1828 2908 2913 2922 2953 2959 2972 2992 2997 3011 3012 3026 3038 3110 3139 3157 3191", "to_the_nearest_spectators_Å": ["H29–O(l) 2.36", "H11–O(l) 2.42", "H7–O(l) 2.50"], "structure_Å": "Ir1 0.00 0.00 3.64; C2 2.15 0.14 3.49; H3 2.41 0.86 2.71; C4 1.72 -1.15 3.05; H5 1.64 -1.27 1.96; C6 1.94 -2.44 3.83; H7 2.87 -2.36 4.41; H8 2.10 -3.26 3.10; C9 0.75 -2.79 4.74; H10 1.10 -3.28 5.66; H11 0.10 -3.52 4.24; C12 -0.08 -1.57 5.08; H13 -1.12 -1.80 5.35; C14 0.49 -0.39 5.67; H15 -0.16 0.21 6.31; C16 1.98 -0.28 5.98; H17 2.39 -1.28 6.18; H18 2.11 0.29 6.91; C19 2.76 0.41 4.85; H20 3.82 0.10 4.85; H21 2.76 1.50 5.00; C22 -2.19 0.30 3.05; H23 -2.94 -0.46 3.25; C24 -1.44 0.41 1.80; H25 -0.85 -0.64 1.55; C26 -0.46 1.51 2.06; H27 0.32 1.79 1.37; C28 -0.74 2.09 3.33; H29 -0.27 2.97 3.75; C30 -1.80 1.33 3.94; H31 -2.25 1.53 4.91; Ir(s) -1.72 -0.65 -0.09; O(l) 1.03 4.27 2.26; O(l) -1.84 -2.99 2.90; O(l) 4.89 -2.00 2.97"}}, "notes": ["Ir(cod)(Cp)* is bound differently on the clean face (Ir to 5 Ir; C to 1 Ir (×5)), so the two faces' values are of unlike states.", "The two faces' tops are bound in unlike ways, so their difference includes a change of path.", "In RPBE the reactant lies above the free molecule at this structure, so barriers and rates from that state mean little there."], "doubts": ["The barrier to getting through the layer from the gas has no estimate here, and may be what limits this step.", "Some of these results are doubtful; see the notes after them."], "notes_on_the_results": {"doubts": ["Ir(cod)(Cp)* on the clean face has a ring that lies on the slab, and holds its Ir by only one carbon, so it's well on the way to splitting.", "On a rigid slab the saddle has no imaginary mode, so its lowest one is left out of the rates."]}, "run_times": ["a search for a fragment's layers with the learned potential PET-MAD (196 atoms): 5,091 s on 16 vCPUs (AMD EPYC).", "anneals by molecular dynamics, and relaxations with a learned potential, and not DFT (148 atoms): 40 s on one shared H100.", "relaxations with a learned potential, and not DFT (148 atoms): 1 s on one shared H100.", "rev-vdW-DF2 relaxation of a slab in our DFT code, 4 runs (148 atoms): 504 to 1,521 s each on 16 vCPUs (AMD EPYC, Intel Xeon).", "rev-vdW-DF2 single point on a slab in our DFT code, with a search for lower electronic states, 4 runs (148 to 179 atoms): 193 to 1,082 s each on 16 vCPUs (AMD EPYC, Intel Xeon).", "a search for a fragment's poses with the learned potential PET-MAD (151 atoms): 768 s on 16 vCPUs (AMD EPYC).", "a search for a step's saddles with the learned potential PET-MAD, 3 runs (151 to 179 atoms): 1,972 to 3,296 s each on 16 vCPUs (AMD EPYC, Intel Xeon).", "a search for a fragment's poses among spectators with the learned potential PET-MAD (179 atoms): 955 s on 16 vCPUs (Intel Xeon).", "rev-vdW-DF2 search for a saddle and its ends in our DFT code, with the learned potential PET-MAD choosing the steps (179 atoms): 14,378 s on 16 vCPUs (Intel Xeon).", "r²SCAN+rVV10 single point on a slab in our DFT code, with a search for lower electronic states, 2 runs (148 to 179 atoms): 299 to 937 s each on 16 vCPUs (AMD EPYC, Intel Xeon).", "optB88-vdW single point on a slab in our DFT code, with a search for lower electronic states, 2 runs (148 to 179 atoms): 194 to 264 s each on 16 vCPUs (Intel Xeon).", "RPBE single point on a slab in our DFT code, with a search for lower electronic states, 2 runs (148 to 179 atoms): 79 to 134 s each on 16 vCPUs (AMD EPYC, Intel Xeon).", "rev-vdW-DF2 force constants of an adsorbate by finite differences in our DFT code, 6 runs (179 atoms): 1,686 to 6,375 s each on 16 vCPUs (AMD EPYC, Intel Xeon)."]}